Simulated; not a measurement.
{"formula": "GaSb2Te2Cl4", "space_group": "P-1", "property": "orbital make-up of the electronic states", "method": {"name": "r²SCAN+rVV10, with Löwdin's projections of the states", "program": "our DFT code", "known_error": "In our tests on 61 crystals, our DFT code and VASP agreed within 0.05 eV on a centre and 1 point on a share nine times in ten, but another choice of orbitals often changes a share by 10 to 60% of itself, and typically moves a centre by 0.1 eV, or by 0.3 for an early metal's d and 0.7 for a metal's p."}, "notes": ["Our DFT code projects the states on free atoms' orbitals, made orthogonal by Löwdin's method, and our own script averages over energy, so counts and shares are approximate.", "A shell's centre is the mean energy of the middle 80% of its filled states, over all its element's atoms, and its marks are the means around their 10% and 90% points. Its count includes its share of the bonds, so a formally empty shell has one too.", "Energies are from the valence-band top, and states are counted down to −17 eV. A shell may have gaps between its marks, so its centre is a mean and needn't be a level. Weight in a distant band can pull a mark far out, and the centre too.", "The shares of the highest filled and the lowest empty state are means over any states that are degenerate with them. Those within 0.3 eV can differ, since a flatter band nearby can outweigh that state.", "The rest of the states lies in shells that aren't named, such as most elements' outer s, or in no orbital, as between the atoms.", "These states are calculated without spin–orbit coupling, which would split Sb 5p and Te 5p.", "The remaining notes are on the crystal's structure and ground state.", "With spin–orbit coupling a gap in r²SCAN+rVV10 is usually too narrow, so it needn't be nearer the real one than the gap without."], "caution": "The crystal's structure or ground state is in some doubt; see the notes after the results.", "values": {"filled_shells": {"Ga 4s": {"electrons_per_atom": 0.9, "centre_eV": -9.84, "lower_mark_eV": -16.6, "upper_mark_eV": -7.0}, "Ga 4p": {"electrons_per_atom": 1.5, "centre_eV": null, "lower_mark_eV": null, "upper_mark_eV": -4.1}, "Sb 5s": {"electrons_per_atom": 1.9, "centre_eV": -8.82, "lower_mark_eV": -12.3, "upper_mark_eV": -3.3}, "Sb 5p": {"electrons_per_atom": 2.7, "centre_eV": -3.25, "lower_mark_eV": null, "upper_mark_eV": -1.2}, "Te 5s": {"electrons_per_atom": 1.9, "centre_eV": -11.12, "lower_mark_eV": -13.0, "upper_mark_eV": -6.6}, "Te 5p": {"electrons_per_atom": 4.1, "centre_eV": -2.69, "lower_mark_eV": -6.2, "upper_mark_eV": -1.0}, "Cl 3p": {"electrons_per_atom": 5.4, "centre_eV": -3.49, "lower_mark_eV": -5.5, "upper_mark_eV": -2.4}}, "shares_within_0.3_eV_of_the_valence_band_top_percent": {"Sb 5p": 45, "Te 5p": 44, "Sb 5s": 6, "Cl 3p": 3, "the rest": 2}, "shares_within_0.3_eV_of_the_conduction_band_bottom_percent": {"Sb 5p": 53, "Te 5p": 31, "Cl 3p": 4, "Sb 5s": 3, "Te 5s": 2, "Ga 4s": 1, "Ga 4p": 1, "the rest": 5}, "shares_of_the_highest_filled_state_percent": {"Te 5p": 45, "Sb 5p": 44, "Sb 5s": 5, "Cl 3p": 3, "the rest": 2}, "shares_of_the_lowest_empty_state_percent": {"Sb 5p": 52, "Te 5p": 32, "Cl 3p": 3, "Sb 5s": 3, "Te 5s": 2, "Ga 4s": 1, "the rest": 5}}, "structure": {"cell": {"a": 9.58, "b": 13.497, "c": 17.912, "alpha": 71.33, "beta": 86.86, "gamma": 87.26}, "sites": [["Ga", "2i", -0.0077, 0.2566, 0.1887], ["Ga", "2i", 0.0187, 0.7537, 0.1416], ["Ga", "2i", 0.4651, 0.4711, 0.6739], ["Ga", "2i", 0.4878, -0.0006, 0.6617], ["Sb", "2i", 0.0333, 0.2042, 0.6258], ["Sb", "2i", 0.1148, 0.7201, 0.587], ["Sb", "2i", 0.1839, 0.9429, 0.5412], ["Sb", "2i", 0.1974, 0.4874, 0.4682], ["Sb", "2i", 0.2958, 0.2709, -0.0138], ["Sb", "2i", 0.3327, 0.8063, 0.9255], ["Sb", "2i", 0.4297, 1.0213, 0.8937], ["Sb", "2i", 0.4135, 0.4806, 0.1082], ["Te", "2i", 0.0495, 0.4507, 0.6173], ["Te", "2i", 0.0703, 1.0014, 0.3886], ["Te", "2i", 0.1587, 0.248, 0.4722], ["Te", "2i", 0.2302, 0.7216, 0.4361], ["Te", "2i", 0.3113, 0.5218, 0.9556], ["Te", "2i", 0.3045, 0.0351, 0.0392], ["Te", "2i", 0.401, 0.2427, 0.1368], ["Te", "2i", 0.4293, 0.7269, 0.0813], ["Cl", "2i", 0.0339, 0.3692, 0.0715], ["Cl", "2i", 0.0465, 0.8536, 0.0183], ["Cl", "2i", 0.0397, 0.1012, 0.1805], ["Cl", "2i", 0.0564, 0.5923, 0.146], ["Cl", "2i", 0.1264, 0.2986, 0.2688], ["Cl", "2i", 0.1566, 0.8037, 0.2149], ["Cl", "2i", 0.1962, 0.2185, 0.8195], ["Cl", "2i", 0.2229, 0.7338, 0.767], ["Cl", "2i", 0.277, 0.0107, 0.7141], ["Cl", "2i", 0.3166, 0.5512, 0.2912], ["Cl", "2i", 0.3307, 0.4725, 0.7753], ["Cl", "2i", 0.3664, 0.9599, 0.2635], ["Cl", "2i", 0.4086, 0.3487, 0.6268], ["Cl", "2i", 0.4545, 0.6239, 0.5824], ["Cl", "2i", 0.4686, 0.158, 0.3421], ["Cl", "2i", 0.4979, 0.8888, 0.4567]], "relaxed_in": "r²SCAN+rVV10", "starting_structure": "a calculated one from the Materials Project"}, "ground_state": {"method": "r²SCAN+rVV10", "program": "our DFT code", "energy_above_hull_meV_per_atom": 0, "magnetic_order": "none"}, "notes_on_the_results": {"notes": ["Part of Ga 4p lies far down, among the s bands, which pull its lower mark down to −16.6 eV, and can pull its centre too, which comes out at −9.01 eV, so neither is given as a value.", "Part of Sb 5p lies far down, among the s bands, which pull its lower mark down to −8.4 eV, so that isn't given as a value.", "The remaining notes are on the crystal's structure and ground state.", "The crystal's relaxation moved far from the starting structure.", "The ground state's band edges weren't searched for again with spin–orbit coupling, so its gap with that may be too wide.", "At its size, the gap in r²SCAN+rVV10 is typically 20 to 40% too narrow, by our tests, and can be under half the real one."]}, "run_times": {"this_property": ["Our DFT code, r²SCAN+rVV10 single point with density of states (72 atoms, 3×3×3 k-mesh, 120-point k-mesh for the density of states): 15 min on 16 vCPUs (AMD EPYC)."]}}